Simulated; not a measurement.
{"formula": "Rh12Ir3Pt", "space_group": "P4/mmm", "property": "Bader charges", "method": {"name": "r²SCAN, with Bader's analysis of the density", "program": "our DFT code", "known_error": "In our tests on over 100 crystals, our DFT code's and VASP's mean charges of an element differed by 0.01 e in the median, and by about 0.3 e at most, in perchlorates, where our DFT code's match a calculation with all the electrons."}, "notes": ["A Bader charge is not an oxidation state: in a salt it's usually smaller, and in an alloy it also counts how the atoms share the space.", "Our own script averages the atoms' charges, and gives any maximum of the density on a bond between two like atoms of a non-metal or metalloid to those atoms.", "Electrons between the atoms, as in an electride, count as an atom's unless the density has a maximum there.", "The values leave out spin–orbit coupling."], "values": {"mean_charges_e": {"Rh": 0.07, "Ir": -0.17, "Pt": -0.34}, "mean_basin_volumes_Å3": {"Rh": 13.4, "Ir": 15.3, "Pt": 15.9}}, "structure": {"cell": {"a": 3.815, "c": 15.278}, "sites": [["Rh", "1a", 0, 0, 0], ["Rh", "1b", 0, 0, 0.5], ["Rh", "2g", 0, 0, 0.2485], ["Rh", "4i", 0, 0.5, 0.1245], ["Rh", "4i", 0, 0.5, 0.3722], ["Ir", "1c", 0.5, 0.5, 0], ["Ir", "2h", 0.5, 0.5, 0.2503], ["Pt", "1d", 0.5, 0.5, 0.5]], "relaxed_in": "r²SCAN", "starting_structure": "a calculated one from the Alexandria database"}, "ground_state": {"method": "r²SCAN", "program": "our DFT code", "energy_above_hull_meV_per_atom": 6, "magnetic_order": "none"}, "run_times": {"this_property": ["Our DFT code, r²SCAN single point with Bader charges (16 atoms, 972 k-points): 19 s on 16 vCPUs (AMD EPYC)."]}}